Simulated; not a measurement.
{"formula": "Ba3Pt7In2", "space_group": "R-3m", "property": "optical response and colour of a metal", "method": {"name": "r²SCAN", "program": "dft", "known_error": "In our tests on 21 metals, its reflectance near 633 nm missed the measured one by 4 percentage points in the median, but by 19 to 28 in copper, TiN and AuAl₂, and in an earlier test by 38 in VN."}, "notes": ["The spectrum is that of independent particles, without local fields or spin–orbit coupling. The free electrons' damping isn't calculated, but taken as 0.1 eV. The transitions between bands are smeared by 0.1 eV, and their lifetimes, which would smooth peaks and dips, are left out.", "A reflectance is a flat surface's at normal incidence, and the colour is that of its mirror reflection in daylight. They and ε are means over polarisations. The film is free-standing and has that mean ε, and the sunlight is AM1.5G. The sphere is far smaller than the wavelength, and a value for a range is a mean over photon energy.", "The lowest plasmon is taken as the first energy at which ε₁ rises through zero with an ε₂ under 2, or under 5 if that zero is sharp. The strongest peak of energy loss can lie far higher. Over 8 eV ε₁ often grazes zero, so the plasmon can be many eV wide, and another zero could have counted. Its energy hasn't been tested against measurement."], "structure": {"cell": {"a": 5.814, "c": 26.578}, "sites": [["Ba", "3a", 0, 0, 0], ["Ba", "6c", 0, 0, 0.141], ["Pt", "3b", 0, 0, 0.5], ["Pt", "18h", 0.1632, 0.8368, 0.4144], ["In", "6c", 0, 0, 0.3314]], "relaxed_in": "r²SCAN", "starting_structure": "a calculated one from the Alexandria database"}, "values": {"unscreened_plasma_energy_of_free_electrons_eV": 3.36, "least_unscreened_plasma_energy_over_polarisations_eV": 2.7, "polarisation_of_plasmon_and_onset": "along c", "lowest_plasmon_eV": 10.82, "interband_onset_eV": null, "reflectance_percent": {"450 nm": 51, "550 nm": 57, "633 nm": 58, "650 nm": 58}, "permittivity_at_633_nm": {"ε1": -2.1, "ε2": 21}, "interband_ε2": {"0.5 eV": 64, "0.75 eV": 39, "1 eV": 36, "1.25 eV": 26, "1.5 eV": 22, "2 eV": 21, "3 eV": 9.5, "5 eV": 6.9}, "plasmonic_quality_−ε1/ε2_at_633_nm": 0.1, "colour_CIELAB": {"L*": 80, "a*": -1, "b*": 6, "C*": 6}, "sunlight_absorbed_by_an_opaque_piece_percent": 42, "daylight_through_a_10_nm_film_percent": 26, "width_of_hyperbolic_range_eV": 0.0, "absorption_of_a_small_sphere_in_water_um2_per_um3": {"400 to 700 nm": 20, "700 to 1350 nm": 5.1}, "mean_interband_ε2_from_800_to_2500_nm": 35}, "ground_state": {"method": "r²SCAN", "program": "dft", "energy_above_hull_meV_per_atom": 33, "magnetic_order": "none"}, "notes_on_the_results": {"notes": ["The free electrons' plasma energy is 3.36 eV (2.7 across c and 4.4 along c). The plasmon is given for light polarised along c, where the crystal conducts best. That polarisation's ε₁ first rises through zero at 4.31 eV, but with an ε₂ of 5.6 that is too damped to count as a plasmon. The lowest zero that is sharp, or has little loss, is the plasmon at 10.82 eV.", "For light polarised along c, the ε₂ of the transitions between bands is already over 1 at 0.3 eV, the lowest energy that is looked at, so no onset is given. A clear window, in which it stays under 1 just above the plasmon, is looked for only where the plasmon lies under 5 eV.", "At 633 nm, by axis, ε is 1.9 + 23i across c and −10 + 17i along c. Depending on the polarisation, it reflects 55% across c and 65% along c, a contrast of 10 points.", "The absorption of a small sphere of it in water has no strong, clear peak between 0.5 and 5 eV, but rises to 59 μm² per μm³ by 5 eV. The sphere's plasmon needs ε₁ near −3.5 and a small ε₂.", "From 1.17 eV to 2.03 eV, ε₁ is negative for one polarisation and positive for another, and that is the widest of several such stretches. But to count as hyperbolic it has to be larger in size than ε₂ in both, and no such range is 0.05 eV wide. Within that stretch it comes nearest at 1.56 eV, where ε is 6.8 + 21i across c and −17 + 25i along c."]}, "run_times": {"this_property": ["r²SCAN single point with independent-particle optics (12 atoms, 256 k-points, 217 bands, k·p interpolation between the k-points): 2.7 min on 4 vCPUs (Intel Xeon)."]}}